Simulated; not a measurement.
{"formula": "VAt3", "space_group": "P6_3/mcm", "property": "band gap", "method": {"name": "HSE06, without phonons or spin–orbit coupling", "program": "dft", "known_error": "In our tests HSE06 left no gap in two magnets that are measured to have one of about 1 eV or more."}, "notes": ["The calculation keeps the crystal's symmetry, so it could miss a gap that needs orbitals or charges to order, or atoms to pair.", "The remaining notes are on the crystal's structure and ground state.", "Nearly all the compounds of At from which the hull is built are copies of like elements' compounds, so a missing competing phase is likelier than usual.", "Spin–orbit coupling, left out unless a result names it, is strong in At. In our r²SCAN tests it raised four astatides' formation energies by 0.2 eV per At atom, lowered KAtF₄'s by as much, and narrowed the astatides' gaps by up to 0.9 eV.", "r²SCAN+rVV10 can give a metal moments that are too large, or that the real one lacks, and can choose the wrong order."], "caution": "The crystal's structure or ground state is in some doubt; see the notes after the results.", "values": {"band_gap_eV": 0.0}, "structure": {"cell": {"a": 7.21, "c": 6.647}, "sites": [["V", "2b", 0, 0, 0], ["At", "6g", 0.3215, 0, 0.25]], "relaxed_in": "r²SCAN+rVV10", "starting_structure": "a guess, made by putting other elements into another crystal's structure, with its cell estimated from like compounds, by learned potentials and a fit to DFT's volumes"}, "ground_state": {"method": "r²SCAN+rVV10", "program": "dft", "energy_above_hull_meV_per_atom": 11, "band_gap_eV": 0.0, "band_gap_with_spin_orbit_eV": 0.0, "magnetic_order": "ferromagnetic"}, "notes_on_the_results": {"notes": ["It isn't counted as a half-metal in HSE06: the minority spin has a gap of 1.67 eV, but the Fermi level lies at or beyond its lower edge.", "The remaining notes are on the crystal's structure and ground state.", "Another structure of this formula, one built by analogy with a form of CrI₃, in space group P3_112, lies 9 meV per atom below the crystal.", "Spin–orbit coupling takes the ground state's density of states at the Fermi level from 0.85 to 0.45 per eV per atom. So large a change may come from a sharp peak, and is then unreliable."]}, "run_times": {"this_property": ["HSE06 single point with band energies (8 atoms, 4×4×4 k-mesh, bands at 9 k-points, spin-polarised): 5.5 min on 16 vCPUs (Intel Xeon).", "HSE06 single point (8 atoms, 4×4×4 k-mesh, spin-polarised): 1.8 min on 16 vCPUs (Intel Xeon).", "Together these used 1.9 vCPU-hours."]}}